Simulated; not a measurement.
{"property": "how strain changes a hop's barrier", "host": "wurtzite ZnO", "formula": "ZnO", "defect": "an interstitial Pt", "symbol": "Pt_i", "method": "Plane-wave PAW DFT, in a supercell of 140 sites with one k-point away from Γ, Gaussian smearing of 0.01 eV and no symmetry, at 0 K and without vibrations, dispersion or spin–orbit coupling. The starts are the lowest form and the highest saddle of the lowest path for long-range travel that a search with elastic bands had found in r²SCAN, without strain and with an older build. r²SCAN relaxed the atoms to 0.005 eV/Å without strain, and to 0.01 at each strain of the series. The saddle, to twice those forces, came from a minimum-mode search that tested its curvature and order once but not its ends, and was mostly followed by relaxations across that mode and our own Newton steps along it. HSE06 and PBEsol each moved the atoms again, without strain. Each method has its own lattice and elastic constants, and its cutoff's middle is 570 eV in r²SCAN, 510 eV in HSE06 and 510 eV in PBEsol. Each relaxed cell was searched for lower electronic states, with an open shell's net spin held. A strained one starts from the unstrained structure and magnetic order, so another form may come lower under strain. Dipoles come from the stress less the perfect supercell's, averaged over the defect's own symmetry. Charged formation energies have Kumagai and Oba's correction, with r²SCAN's static permittivity and its slope in the strain. Their dipoles take the band edge's own slope, in place of the program's estimated offset. A barrier is a plain difference of energies.", "known_error": "This kind missed its check against measurements. The main methods missed five measured migration volumes, all small, by 93% of their mean size on average. Only one was in a host with a gap, germanium, where r²SCAN has the right sign but over twice the size. No saddle's anisotropy was checked. A migration volume can depend on the supercell's size, mostly in oxides and Ge. In r²SCAN a larger supercell changed 13 of 77 migration volumes by over 10% and 0.5 Å³, with a median of 19% among those. Ten of them were among the 32 in oxides, and two among the five in Ge.", "definitions": "Strain and stress are positive in tension. The conventional cell's a lies along x and its b in the plane of x and y, and tensors are listed as xx, yy, zz, yz, xz and xy. The elastic dipole is minus the formation energy's slope in the strain, with the atoms' chemical potentials fixed. The relaxation volume is that energy's slope in the pressure, where 1 Å³ is 6.24 meV/GPa. It's the crystal's change of volume at a fixed number of sites. An atom's listed neighbours are only its nearest, and may leave out bonds that are over about a tenth longer. A charged defect's values depend on where its electrons go, and have the Fermi level tied to the valence band's top unless they name the conduction band. Where a strain splits either edge, dipoles and slopes take its mean. The barrier is the saddle's energy over the lowest form's, which needn't lie beside it, and leaves out the defect's formation. The migration dipole is the saddle's less the mean over the lowest form's orientations, and a positive migration volume means that pressure raises the barrier. Under biaxial strain the crystal is a film on the named plane with a free face, and under uniaxial stress a bar along the named direction with free sides, both by linear elasticity. Slopes are for the printed orientation under each equivalent plane or direction. The series takes at each sign the one that lowers the energy most, as if the defect could turn, and does so for the form and the saddle separately, so it gives the easiest copy of this hop, which needn't be enough for long-range travel. The barrier's slopes hold only while a strain splits the lowest form's orientations by less than kT.", "notes": ["Another saddle on the path lay within 0.15 eV of this one, and could become the highest under strain.", "This charge needn't be the stable one at a given Fermi level.", "Without strain, one such path runs only within one plane, or any equivalent one, and the search found none as low that spreads further.", "All the methods share a supercell and k-point that needn't have the host's symmetry. Where an unpaired electron has nearly equal orbitals to choose from, that can pick one or turn the dipole."], "host_crystal": {"space_group": "P6_3mc", "a_b_c_Å": {"r²SCAN": [3.236, 3.236, 5.211], "HSE06": [3.249, 3.249, 5.221], "PBEsol": [3.23, 3.23, 5.213]}, "volume_per_atom_Å3": {"r²SCAN": 11.81, "HSE06": 11.94, "PBEsol": 11.77}, "bulk_modulus_GPa": {"r²SCAN": 150, "HSE06": 145, "PBEsol": 145}, "elastic_constants_in_r²SCAN_GPa": {"C11": 210, "C12": 130, "C13": 113, "C33": 222, "C44": 38, "C66": 40}, "band_gap_eV": {"r²SCAN": 1.26, "HSE06": 2.52, "PBEsol": 0.72}, "gap_under_pressure_meV_per_GPa": {"r²SCAN": 10.3, "HSE06": 16.1, "PBEsol": 9.9}}, "lowest_form": {"charge": 1, "net_spin_μB": 1, "structure_in_r²SCAN": {"point_group_within_0.04_Å": "1", "in_words": "One Pt lies between the sites, with 2 O at 1.93 to 1.95 Å, 2 Zn at 2.38 to 2.50 Å and 2 Zn at 2.70 Å. One Zn lies between the sites, with 2 O at 1.88 Å, 1 O at 2.24 Å, 1 Pt at 2.38 Å and 2 Zn at 2.65 Å. A site of Zn, which in the perfect crystal has 4 neighbours at a mean 1.97 Å, is empty, with 4 O at 2.29 to 2.40 Å from its middle. The host's other largest moves are Zn by 0.43 Å, O by 0.42 Å, O by 0.41 Å and O by 0.40 Å. The largest moments, in μB, are 0.58 on Pt, 0.17 on O and 0.14 on O.", "nearest_atoms_Å": ["Zn 0.70 -0.42 -0.89", "Pt -0.74 0.45 0.80", "O 0.14 -2.21 -0.80", "O 1.96 0.97 -0.79", "O 0.07 -0.05 2.48", "O -1.81 1.06 -0.71", "O 0.13 -0.08 -3.03", "Zn -1.88 1.08 2.94", "Zn 0.03 -2.12 -2.81", "Zn 1.85 1.04 -2.79", "Zn -3.31 -0.07 0.14", "Zn -1.62 2.92 0.16"]}, "Bader_charges_and_volumes_in_r²SCAN": "Pt +0.25 e and 20.1 Å³; Zn +1.15 e and 10.7 Å³; the perfect host's O -1.29 e and 13.1 Å³; the perfect host's Zn +1.29 e and 10.5 Å³", "elastic_dipole_eV": {"r²SCAN": [22.3, 20.2, 19.9, 1.9, -3.3, -2.3], "HSE06": [22.2, 20.2, 19.5, 2.0, -3.5, -2.2], "PBEsol": [21.0, 18.9, 19.0, 1.9, -3.2, -2.3]}, "relaxation_volume_Å3": {"r²SCAN": 22.1, "HSE06": 22.8, "PBEsol": 21.6}, "relaxation_volume_with_the_Fermi_level_at_the_conduction_band_Å3": {"r²SCAN": 23.8, "HSE06": 25.4, "PBEsol": 23.2}}, "saddle": {"charge": 1, "net_spin_μB": 1, "structure_in_r²SCAN": {"point_group_within_0.04_Å": "1", "in_words": "One Pt lies between the sites, with 1 O at 1.88 Å and 2 Zn at 2.40 to 2.44 Å. One O has 1 Pt at 1.88 Å and 2 Zn at 1.92 to 1.96 Å, and lies 0.77 Å from a site of O, which in the perfect crystal has 4 neighbours at a mean 1.97 Å. The host's other largest moves are Zn by 0.82 Å, Zn by 0.77 Å and Zn by 0.33 Å. The largest moments, in μB, are 0.58 on Pt and 0.23 on O.", "nearest_atoms_Å": ["O -0.23 -0.82 0.39", "Pt 0.23 0.82 -0.39", "Zn -2.04 -1.15 0.95", "Zn 1.60 -1.22 0.97", "Zn -0.46 2.44 1.25", "Zn -0.28 -0.25 -2.52"]}, "Bader_charges_and_volumes_in_r²SCAN": "Pt +0.24 e and 20.0 Å³; O -1.03 e and 12.1 Å³", "elastic_dipole_eV": {"r²SCAN": [20.4, 22.4, 17.1, 0.2, -1.0, -1.2], "HSE06": [19.8, 22.2, 16.5, 0.3, -1.2, -1.2], "PBEsol": [19.4, 21.3, 16.5, 0.4, -0.9, -1.0]}, "relaxation_volume_Å3": {"r²SCAN": 21.3, "HSE06": 21.5, "PBEsol": 21.0}, "relaxation_volume_with_the_Fermi_level_at_the_conduction_band_Å3": {"r²SCAN": 22.9, "HSE06": 24.0, "PBEsol": 22.6}}, "hop": {"largest_moves_between_its_ends": "Pt by (1.0, 0.4, 1.2) Å, Zn by (0.0, 0.7, 0.7) Å and Zn by (-0.7, 0.1, 0.4) Å", "barrier_eV": {"r²SCAN": 0.62, "HSE06": 0.61, "PBEsol": 0.63}, "migration_dipole_eV": {"r²SCAN": [-0.8, 1.2, -2.7, 0.2, -1.0, -1.2], "HSE06": [-1.4, 1.0, -3.0, 0.3, -1.2, -1.2], "PBEsol": [-0.5, 1.4, -2.5, 0.4, -0.9, -1.0]}, "migration_volume_Å3": {"r²SCAN": -0.8, "HSE06": -1.3, "PBEsol": -0.6}, "slopes_of_the_barrier": {"meV_per_%_of_biaxial_strain": {"(0 0 1)": {"r²SCAN": -32, "HSE06": -24, "PBEsol": -34}}, "meV_per_%_of_strain_under_uniaxial_stress": {"[1 0 0]": {"r²SCAN": 6, "HSE06": 10, "PBEsol": 5}, "[1 1 0]": {"r²SCAN": -1, "HSE06": 0, "PBEsol": -3}, "[0 1 0]": {"r²SCAN": -31, "HSE06": -31, "PBEsol": -29}}}, "classical_rates_with_an_assumed_prefactor_of_1e13_per_s": {"at_400_°C": {"log10_of_hops_per_s": {"r²SCAN": 8.3, "HSE06": 8.4, "PBEsol": 8.3}, "factor_at_1_GPa_of_pressure": {"r²SCAN": 1.1, "HSE06": 1.1, "PBEsol": 1.1}, "range_of_the_methods_in_decades": 0.1}}}, "agreement_of_the_methods": "Each of the defect's volumes and slopes has 3 methods. Of the 8 that aren't close to zero, they agree on every sign, and their range is a median 8% of the largest size.", "series_in_r²SCAN": {"hydrostatic_pressure": {"volume_change_%": [-1.5, 0.0, 1.5], "pressure_GPa": [2.33, 0.0, -2.17], "lowest_form": {"mean_distance_from_Pt_to_its_2_nearest_O_Å": [1.937, 1.939, 1.941]}, "saddle": {"mean_distance_from_Pt_to_its_1_nearest_O_Å": [1.881, 1.883, 1.885]}, "barrier_eV": [0.61, 0.622, 0.633]}, "biaxial_strain_on_(0 0 1)": {"strain_%": [-2.0, -1.0, 0.0, 1.0, 2.0], "stress_GPa": [-4.6, -2.27, 0.0, 2.19, 4.27], "volume_change_per_unit_strain": 0.98, "lowest_form": {"mean_distance_from_Pt_to_its_2_nearest_O_Å": [1.939, 1.939, 1.939, 1.94, 1.942]}, "saddle": {"mean_distance_from_Pt_to_its_1_nearest_O_Å": [1.874, 1.878, 1.883, 1.889, 1.904]}, "barrier_eV": [0.707, 0.66, 0.622, 0.598, 0.596]}, "uniaxial_stress_along_[1 0 0]_unless_another_is_named": {"strain_%": [-1.0, 0.0, 1.0], "stress_GPa": [-1.21, 0.0, 1.18], "volume_change_per_unit_strain": 0.26, "lowest_form": {"direction": ["[1 1 0]", null, "[0 1 0]"], "mean_distance_from_Pt_to_its_2_nearest_O_Å": [1.939, 1.939, 1.939]}, "saddle": {"direction": ["[1 0 0]", null, "[0 1 0]"], "mean_distance_from_Pt_to_its_1_nearest_O_Å": [1.881, 1.883, 1.883]}, "barrier_eV": [0.651, 0.622, 0.613]}}, "run_times": ["r²SCAN relaxation and search for lower states of the perfect supercell, in the DFT code (140 atoms): 112 s on 8 vCPUs (AMD EPYC).", "r²SCAN relaxation and search for lower states, in the DFT code (141 atoms): 409 s on 8 vCPUs (AMD EPYC 9755).", "r²SCAN relaxations and searches for lower states under strain of the perfect supercell, in the DFT code, 5 runs (140 atoms): 156 to 310 s each on 8 vCPUs (AMD EPYC).", "r²SCAN relaxations and searches for lower states under strain, in the DFT code (141 atoms): 2,224 s on 8 vCPUs (Intel Xeon).", "r²SCAN saddle search and search for lower states, in the DFT code (141 atoms): 2,017 s on 8 vCPUs (AMD EPYC 9755).", "r²SCAN saddle searches and searches for lower states under strain, in the DFT code (141 atoms): 5,824 s on 8 vCPUs (Intel Xeon).", "HSE06 relaxation and search for lower states of the perfect supercell, in the DFT code (140 atoms): 24 s on one H200.", "HSE06 relaxation and search for lower states, in the DFT code (141 atoms): 39 s on one H100.", "HSE06 saddle search and search for lower states, in the DFT code (141 atoms): 35 s on one H100.", "PBEsol relaxation and search for lower states of the perfect supercell, in the DFT code (140 atoms): 54 s on 8 vCPUs (AMD EPYC).", "PBEsol relaxation and search for lower states, in the DFT code (141 atoms): 197 s on 8 vCPUs (AMD EPYC 9755).", "PBEsol saddle search and search for lower states, in the DFT code (141 atoms): 298 s on 8 vCPUs (Intel Xeon)."]}